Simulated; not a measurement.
{"formula": "MoS2", "space_group": "P6_3/mmc", "property": "a dopant's or impurity's charge states, levels and formation energy", "of": {"defect": "P on Mo's site"}, "series": ["Guests on Mo's site in MoS2 (P6_3/mmc)", "P on Mo's site in different crystals"], "results": {"r²SCAN+rVV10": {"method": {"name": "r²SCAN+rVV10 supercell at one k-point, searched from several starting structures in PBEsol, corrected for its size, and set against HSE06's band edges, with the energies of the states that are stable or nearly so from a larger supercell of 114 atoms at four k-points", "program": "VASP 6.6.1 for the supercells and the alignment of the band edges, and our DFT code for the host's permittivities, gap in HSE06 and competing phases, with our own scripts for the search, the relaxations and the size correction", "known_error": "As it's run here, 16 levels of single donors were 0.12 eV from measured ones on average, or 39% of their mean depth. It gave no value for 4 more, which may be the harder ones. The tests of the method as it's run here weren't blind: the calculation, and our rules for which values count, were refined after results on those cases had been seen, though nothing was fitted to them. With earlier builds and no larger supercell, a blind test missed our pass mark on 20 donors, whose depths were 0.15 eV from measured ones on average (75% of the mean depth). Formation energies were checked only for 8 interstitial 3d metals in Si, and were 0.43 eV (16%) from measured ones on average, and mostly too low.", "formation_energies": "They are VASP's, all lowered by 0.03 eV, which is our DFT code's difference from it on single points at a charge of −1, each with its own elements. That is because VASP's PAW files here are lighter."}, "values": {"host_band_gap_in_HSE06_eV": 1.48, "stable_charges": [0, -1], "transition_levels": [{"charges": "0/-1", "above_valence_band_eV": 0.36, "below_conduction_band_eV": 1.11}], "formation_energy_with_fermi_level_at_valence_band_top_eV": {"+1": 3.07, "0": 3.03, "-1": 3.39, "-2": 4.88, "-3": 6.97}, "formation_energy_with_fermi_level_in_mid_gap_eV": 2.65, "growth_for_these_energies": {"favours_the_defect": "most", "chemical_potentials_from_elements_at_0_K_eV": {"P": -0.33, "Mo": -2.66}, "in_equilibrium_with": ["solid P₄S₉ from the Materials Project", "solid P₄S₇ from the Materials Project"]}, "unpaired_electrons": {"0": 1, "-1": 0}, "capture_of_a_carrier": {"check_of_the_relaxation_energy": {"method": "r²SCAN+rVV10 in VASP, on its own structures, corrected for each cell's size", "in_the_first_supercell_at_one_k_point_eV": 0.05, "in_114_atoms_with_four_k_points_eV": 0.06}, "charge_before": 0, "captures": "electron", "zero_phonon_line_eV": 1.11, "relaxation_energy_eV": 0.05, "mean_phonon_energy_meV": null, "huang_rhys_factor": null, "classical_barrier_to_nonradiative_capture_eV": null, "emission_peak_if_radiative_eV": 1.06, "emission_width_at_300_K_eV": 0.12}}, "bader_charges": {"method": "Bader's partition of r²SCAN+rVV10's density in our DFT code, on VASP's structures and spins, in units of e. They are usually much smaller than formal charges.", "by_the_cell's_charge": {"0": {"guest": 0.74, "atom_that_it_replaces": 1.32, "nearest_neighbours": [{"element": "S", "count": 5, "mean_charge": -0.57, "in_the_perfect_crystal": -0.66}]}, "−1": {"guest": 0.73, "atom_that_it_replaces": 1.32, "nearest_neighbours": [{"element": "S", "count": 5, "mean_charge": -0.6, "in_the_perfect_crystal": -0.66}]}}}, "second_code": {"method": "Our DFT code repeated the stable states in r²SCAN+rVV10 as single points on VASP's structures and spins, with its own PAW files and its own energies of the elements. It then searched each for a lower electronic state, with the spin free and the atoms held. The structures, the band edges, any change in a larger supercell and any hydrogen-like estimate are taken from the first calculation, so those aren't checked.", "levels_above_valence_band": {"(0/−1)": {"VASP_eV": 0.36, "dft_eV": 0.35, "difference_as_percent_of_the_gap": -0.7}}, "formation_energy_from_the_elements_in_mid_gap": {"VASP_eV": 5.01, "dft_eV": 4.98, "difference_as_percent": -0.6}, "search_by_charge": {"0": "It found no state more than 0.05 eV lower.", "−1": "It found no state more than 0.05 eV lower."}}, "g0w0": {"method": "Our DFT code ran G₀W₀ from r²SCAN, without spin–orbit coupling, on the host's own cell, with a k-mesh of 5×5×2, and on the defect's closed shells, with the supercell's 54 sites and one k-point. A closed shell's quasiparticle gives the level with the atoms held, and our own code corrects that for the cell's size, taking its charge as a point. It also adds the change that treating the layers as dielectric slabs makes to r²SCAN+rVV10's level in that cell. VASP's energy of the relaxation that follows is added where an electron leaves, and subtracted where one arrives. A level that takes several electrons at once is the mean of its steps. These levels weren't converged in the cell's size or checked against measurements, and a d or f level can depend strongly on the functional from which G₀W₀ starts.", "host's_gap_eV": 1.41, "levels": {"(0/−1)": {"r²SCAN+rVV10's_level_as_percent_of_HSE06's_gap": 25, "G₀W₀'s_level_above_its_valence_band_eV": 0.34, "as_percent_of_its_gap": 24, "steps": [{"from_charge": -1, "to_charge": 0, "G₀W₀'s_level_with_the_atoms_held_eV": 0.32, "r²SCAN+rVV10's_relaxation_energy_eV": 0.05, "change_in_a_larger_supercell_eV": -0.03}]}}}}, "HSE06": {"method": {"name": "HSE06 supercell at one k-point, with the atoms relaxed from where r²SCAN+rVV10 left them after a search in PBEsol, and corrected for its size, with r²SCAN+rVV10's changes of energy in a larger supercell of 114 atoms at four k-points", "program": "Our DFT code, after the semilocal runs in VASP 6.6.1, with our own scripts for the search, the relaxations and the size correction", "known_error": "As it's run here, 19 levels of single donors were 0.10 eV from measured ones on average, or 32% of their mean depth. It gave no value for 1 more, which may be the harder ones. The tests of the method as it's run here weren't blind: the calculation, and our rules for which values count, were refined after results on those cases had been seen, though nothing was fitted to them. With an earlier build of VASP, no larger supercell and the atoms held, a blind test missed our pass mark on 20 donors, whose depths were 0.13 eV from measured ones on average (59% of the mean depth)."}, "values": {"host_band_gap_eV": 1.35, "stable_charges": [0, -1], "transition_levels": [{"charges": "0/-1", "above_valence_band_eV": 0.19, "below_conduction_band_eV": 1.16}], "capture_of_a_carrier": {"check_of_the_relaxation_energy": {"method": "r²SCAN+rVV10 in VASP, on its own structures, corrected for each cell's size", "in_the_first_supercell_at_one_k_point_eV": 0.05, "in_114_atoms_with_four_k_points_eV": 0.06}, "charge_before": 0, "captures": "electron", "zero_phonon_line_eV": 1.16, "relaxation_energy_eV": 0.07, "mean_phonon_energy_meV": null, "huang_rhys_factor": null, "classical_barrier_to_nonradiative_capture_eV": null, "emission_peak_if_radiative_eV": 1.1, "emission_width_at_300_K_eV": 0.14}}}, "DD-RSH-CAM": {"method": {"name": "DD-RSH-CAM supercell at one k-point, with the atoms relaxed from where r²SCAN+rVV10 left them after a search in PBEsol, and corrected for its size, with r²SCAN+rVV10's changes of energy in a larger supercell of 114 atoms at four k-points", "program": "Our DFT code, after the semilocal runs in VASP 6.6.1, with our own scripts for the search, the relaxations and the size correction", "known_error": "As it's run here, 20 levels of single donors were 0.15 eV from measured ones on average, or 50% of their mean depth, and mostly too deep. The tests of the method as it's run here weren't blind: the calculation, and our rules for which values count, were refined after results on those cases had been seen, though nothing was fitted to them. With an earlier build of VASP, no larger supercell and the atoms held, a blind test missed our pass mark on 17 donors, whose depths were 0.19 eV from measured ones on average (79% of the mean depth)."}, "values": {"host_band_gap_eV": 1.38, "stable_charges": [0, -1], "transition_levels": [{"charges": "0/-1", "above_valence_band_eV": 0.21, "below_conduction_band_eV": 1.16}], "capture_of_a_carrier": {"check_of_the_relaxation_energy": {"method": "r²SCAN+rVV10 in VASP, on its own structures, corrected for each cell's size", "in_the_first_supercell_at_one_k_point_eV": 0.05, "in_114_atoms_with_four_k_points_eV": 0.06}, "charge_before": 0, "captures": "electron", "zero_phonon_line_eV": 1.16, "relaxation_energy_eV": 0.06, "mean_phonon_energy_meV": null, "huang_rhys_factor": null, "classical_barrier_to_nonradiative_capture_eV": null, "emission_peak_if_radiative_eV": 1.1, "emission_width_at_300_K_eV": 0.13}}}}, "agreement": "The functionals r²SCAN+rVV10, HSE06 and DD-RSH-CAM agree that this defect can turn negative (an acceptor level), and that it is stable at a charge of 0 and −1. A level counts here however deep it is, and needn't dope the crystal. The one level that can be compared is (0/−1): r²SCAN+rVV10, HSE06 and DD-RSH-CAM put it 24%, 14% and 15% of the way up their gaps, and differ by 10% of the gap. These results aren't independent: the hybrids start from r²SCAN+rVV10's structures and spins, or from each other's, and try no other charge, and r²SCAN+rVV10 takes HSE06's band edges.", "formation_energy_from_the_elements_in_mid_gap": {"about": "The guest comes from its element at 0 K, and any atom that it replaces returns to its own, so no compound limits their chemical potentials. The Fermi level is in the middle of HSE06's gap, and each method has its own lowest charge there. The elements have r²SCAN's structures and magnetic orders in each method, but for weak moments and moves worth under 0.05 eV, and any change that r²SCAN found in a larger supercell is added in each. Unless it's noted otherwise, the r²SCAN and rev-vdW-DF2 values are VASP's, shifted by our DFT code's difference from it on single points in r²SCAN. The HSE06 value comes from the same code and supercells as its levels, with no dispersion forces. The rev-vdW-DF2 value comes from single points in VASP on r²SCAN's structures and spins, at each charge within 0.5 eV of the lowest in r²SCAN. HSE06's and rev-vdW-DF2's formation energies haven't been checked against measurements. HSE06's value rests on elemental Mo, and a hybrid is poorly suited to a metal with partly filled d bands.", "r²SCAN+rVV10": {"program": "VASP, shifted towards our DFT code", "charge": -1, "energy_eV": 4.98}, "HSE06": {"program": "our DFT code", "charge": -1, "energy_eV": 5.01, "by_charge_with_fermi_level_at_valence_band_top_eV": {"0": 5.5, "−1": 5.69}}, "rev-vdW-DF2": {"program": "VASP, shifted towards our DFT code", "charge": -1, "energy_eV": 4.67}, "agreement": {"on_the_sign": "they agree", "spread_eV": 0.34, "spread_as_percent_of_the_mean_size": 7}}, "explaining_quantities": {"about": "These are for the first supercell, and the charges that came out stable, except those whose energy is only an estimate. Each functional relaxes from the last one's structure, and stops once it's predicted to gain under 8 meV more (16 in r²SCAN, after its first step), so distances may be a few hundredths of an Å off its own minimum, or still the last one's. One k-point can split bonds that should be equal, by as much as 6% for a soft centre in a narrow gap, and so a splitting of that size doesn't show a real distortion. A guest's move off its site may be false too. Orbitals are Kohn–Sham ones at the supercell's one k-point, which misses the band edges, and count from that functional's own valence-band top with no correction for the cell's charge, so they aren't transition levels. The nearest atoms needn't all be bonded.", "host_band_edges_on_r²SCAN+rVV10's_structure_with_the_mean_potentials_aligned": {"r²SCAN+rVV10": {"valence_band_top_eV": 0.0, "conduction_band_bottom_eV": 1.02}, "HSE06": {"valence_band_top_eV": -0.29, "conduction_band_bottom_eV": 1.19}}, "host_static_permittivity_in_r²SCAN_principal_values": [5.8, 14.8, 14.8], "r²SCAN+rVV10": {"moments_and_shares": "within VASP's atomic spheres", "nearest_atoms_of_the_replaced_atom_Å": {"S": [2.4, 2.4, 2.4, 2.4, 2.4, 2.41]}, "by_charge": {"0": {"no_atom_moved_in_this_functional": true, "nearest_atoms_Å": {"S": [2.19, 2.21, 2.26, 2.26, 2.4], "Mo": [2.7, 2.7]}, "guest_off_its_site_Å": 0.65, "largest_move_of_a_host_atom_Å": 0.45, "the_cell's_moment_μB": 1, "moment_on_the_guest_μB": 0.01, "highest_filled_orbital": {"eV": -0.25, "percent_on_the_guest": 2}, "lowest_empty_orbital": {"eV": 0.06, "percent_on_the_guest": 2}}, "-1": {"no_atom_moved_in_this_functional": true, "nearest_atoms_Å": {"S": [2.22, 2.22, 2.24, 2.24, 2.4], "Mo": [2.71, 2.72]}, "guest_off_its_site_Å": 0.62, "largest_move_of_a_host_atom_Å": 0.45, "the_cell's_moment_μB": 0, "highest_filled_orbital": {"eV": 0.19, "percent_on_the_guest": 2}, "lowest_empty_orbital": {"eV": 1.26, "percent_on_the_guest": 1}}}}, "HSE06": {"moments_and_shares": "Hirshfeld's and Voronoi's, in our DFT code", "nearest_atoms_of_the_replaced_atom_Å": {"S": [2.39, 2.39, 2.39, 2.39, 2.39, 2.39]}, "by_charge": {"0": {"nearest_atoms_Å": {"S": [2.18, 2.19, 2.23, 2.24, 2.39], "Mo": [2.71, 2.71]}, "guest_off_its_site_Å": 0.64, "largest_move_of_a_host_atom_Å": 0.44, "the_cell's_moment_μB": 1, "moment_on_the_guest_μB": 0.02, "highest_filled_orbital": {"eV": -0.33, "percent_on_the_guest": 2}, "lowest_empty_orbital": {"eV": 0.44, "percent_on_the_guest": 3}}, "-1": {"nearest_atoms_Å": {"S": [2.2, 2.2, 2.22, 2.22, 2.39], "Mo": [2.71, 2.72]}, "guest_off_its_site_Å": 0.61, "largest_move_of_a_host_atom_Å": 0.45, "the_cell's_moment_μB": 0, "highest_filled_orbital": {"eV": 0.13, "percent_on_the_guest": 3}, "lowest_empty_orbital": {"eV": 1.63, "percent_on_the_guest": 0}}}}, "DD-RSH-CAM": {"moments_and_shares": "Hirshfeld's and Voronoi's, in our DFT code", "nearest_atoms_of_the_replaced_atom_Å": {"S": [2.39, 2.39, 2.39, 2.39, 2.39, 2.39]}, "by_charge": {"0": {"nearest_atoms_Å": {"S": [2.19, 2.19, 2.23, 2.24, 2.4], "Mo": [2.71, 2.71]}, "guest_off_its_site_Å": 0.63, "largest_move_of_a_host_atom_Å": 0.44, "the_cell's_moment_μB": 1, "moment_on_the_guest_μB": 0.01, "highest_filled_orbital": {"eV": -0.3, "percent_on_the_guest": 2}, "lowest_empty_orbital": {"eV": 0.46, "percent_on_the_guest": 3}}, "-1": {"nearest_atoms_Å": {"S": [2.2, 2.2, 2.22, 2.22, 2.39], "Mo": [2.72, 2.72]}, "guest_off_its_site_Å": 0.61, "largest_move_of_a_host_atom_Å": 0.45, "the_cell's_moment_μB": 0, "highest_filled_orbital": {"eV": 0.14, "percent_on_the_guest": 3}, "lowest_empty_orbital": {"eV": 1.65, "percent_on_the_guest": 0}}}}}, "structure": {"host": {"relaxed_in": "r²SCAN+rVV10", "relaxed_by": "our DFT code", "cell": {"a": 3.173, "c": 12.436}, "sites": [["Mo", "2c", "1/3", "2/3", 0.25], ["S", "4f", "1/3", "2/3", 0.6249]], "starting_structure": "a measured one from the Crystallography Open Database"}, "defect_in_r²SCAN+rVV10": {"supercell_vectors_Å": [[9.52, 0.0, 0.0], [4.76, 8.244, 0.0], [0.0, 0.0, 12.436]], "the_16_nearest_atoms_from_the_guest_by_charge_Å": {"0": [["S", -0.56, 1.6, 1.38], ["S", 1.12, -1.28, 1.4], ["S", -0.61, 1.44, -1.63], ["S", 0.96, -1.23, -1.64], ["S", -1.93, -1.1, 0.92], ["Mo", 1.08, 2.46, -0.2], ["Mo", 2.68, -0.28, -0.21], ["Mo", 1.11, -3.1, -0.2], ["Mo", -2.15, 2.51, -0.2], ["S", -2.3, -1.35, -1.99], ["S", 2.68, 1.56, 1.35], ["S", 2.64, 1.53, -1.78], ["Mo", -3.77, -0.31, -0.33], ["Mo", -2.17, -3.09, -0.37], ["S", -0.57, -3.93, 1.27], ["S", -3.7, 1.5, 1.29]], "-1": [["S", -0.54, 1.62, 1.42], ["S", 1.13, -1.28, 1.41], ["S", -0.59, 1.45, -1.61], ["S", 0.96, -1.24, -1.61], ["S", -1.91, -1.11, 0.95], ["Mo", 1.09, 2.48, -0.18], ["Mo", 2.69, -0.3, -0.18], ["S", -2.27, -1.31, -1.96], ["Mo", -2.11, 2.5, -0.17], ["Mo", 1.11, -3.09, -0.17], ["S", 2.68, 1.55, 1.37], ["S", 2.66, 1.53, -1.75], ["Mo", -3.73, -0.31, -0.3], ["Mo", -2.13, -3.09, -0.31], ["S", -3.68, 1.5, 1.32], ["S", -0.54, -3.95, 1.32]]}}}, "notes": {"on all the methods": ["Charges from +1 to −3 were calculated, in a supercell of 54 atoms whose images lie 9.5 Å apart. There, at one mean-value k-point, away from Γ, VASP relaxed 75 defect structures with PBEsol, and then, with r²SCAN+rVV10, the best at each charge that the defect held. A relaxation stops, often at its first step in the second functional, once it is predicted to gain under 4 meV more in the first or 8 meV in the second (16 after its first step), and that gain is counted. One that runs out of steps may have up to 50 meV left. The size correction (after Kumagai and Oba) uses a static permittivity of 5.8 to 14.8 by axis. That correction takes the crystal as uniform, and served for the search's comparisons of sites, structures and spins in PBEsol and r²SCAN+rVV10, and for relaxation energies. For the formation energies and levels it was then replaced, in each functional and supercell, by a like correction for a Gaussian charge in a stack of dielectric slabs, one for each layer, with 0.7 Å of vacuum between them and the same overall permittivities. That includes a dipole across the nearest gap between layers, whose size was matched to the far atoms' potentials. None of the tests against measurements used the slabs. Of the structures in PBEsol, 40 began from random distortions, at charges of +1, 0, −1 and −2. Where PBEsol left other forms near the best there, the lowest few were relaxed in r²SCAN+rVV10 too. Last, five in PBEsol began from the best structure of a nearby charge. That stage, with its finds carried to nearby charges, lowered the first supercell's own state by 0.07 eV at 0 and 0.14 eV at −1. Since the first supercell's size can decide between close structures, one more of them, at a charge of 0, was relaxed in r²SCAN+rVV10 in a larger one too. No clearly lower state came of that.", "Each layer's mean position in its plane was held, since in a supercell one defect can make whole layers slide, as it couldn't in a large crystal.", "Only the nearest neighbours are listed, so longer bonds may be left out.", "Every value leaves out spin–orbit coupling, which in r²SCAN+rVV10 hardly changes the host's gap.", "The host was relaxed with its symmetry kept. On a coarser k-mesh that both codes took, VASP's gap with the supercell's PAW files differs from our DFT code's in HSE06 by +0.013 eV (+0.9%), and in DD-RSH-CAM by +0.011 eV (+0.7%).", "DD-RSH-CAM's share of exact exchange comes from the electronic permittivity in r²SCAN, and wasn't made self-consistent. Fitted to the screening in the random-phase approximation on r²SCAN's bands, its inverse range is 1.39 Å⁻¹.", "The search can still miss a lower structure. In 91 settled defects of a random sample, twelve further random starting structures at each charge that they held lowered the least energy at some Fermi level by over 0.1 eV in 11, in r²SCAN's first supercell. The median of those falls was 0.4 eV (17% of the gap), and the largest 1.9 eV. Counting unstable charges too, 27 of 424 states fell by over 0.1 eV. This record's values include no such further random structures.", "At a charge of 0 and −1, the stage with random starts replaced the search's earlier state, for a gain of under 0.5 eV. That earlier state may not have gone on to any larger supercell or hybrid, where it could be the lower. ", "To scale any error here, 0.1 eV is 6.8% of this crystal's gap in HSE06. The tests and other runs of ours that the methods' notes cite mostly used earlier builds of the programs."], "on r²SCAN+rVV10": ["Aligned by the mean electrostatic potential, HSE06's valence-band top lies 0.29 eV below r²SCAN+rVV10's, and its conduction-band bottom 0.17 eV above r²SCAN+rVV10's, whose gap is 1.02 eV with the supercell's settings. Unless it is said below, a deep level stays put while those edges move, so its depth changes by that edge's shift.", "With r²SCAN+rVV10, VASP also relaxed the states that are stable or nearly so in a larger supercell, of 114 atoms whose images lie 13.8 Å apart, and corrected them likewise. That changed their energies by 0.00 eV at +1, +0.06 eV at 0, +0.03 eV at −1 and −0.07 eV at −2. In that cell they and the perfect crystal were last relaxed with four k-points in place of one, which by itself changed their energies by up to 0.01 eV. But at +1 the run with four can't be used, as it didn't finish, moved the far atoms too or brought one of the defect's levels into a band. So the energy there is less sure, and takes that change from the nearest charge that has its own. The results include those changes, while the structures and the relaxation that follows a capture are the first cell's. Any other charge takes the change of the nearest one that was repeated. Counting from the valence-band top, the first cell alone gave (0/−1) at 0.40 eV.", "Where one more hole or electron leaves the structure and the other spins much as they were, the number of such carriers that are taken to move with their band edge grows by at most one, and beyond the stable charges it doesn't fall. ", "No positive state was found to be stable in the gap (though the crossing (+1/0) lies only 0.04 eV inside the valence band).", "At a charge of 0, with one unpaired electron and 55% of the atoms' spin on two Mo, it has 5 S at 2.19 to 2.40 Å, where Mo had 6 S at 2.40 Å (of which 1 S is now 3.33 Å away), and lies 0.6 Å off the site. At a charge of −1, it has 5 S at 2.22 to 2.40 Å, where Mo had 6 S at 2.40 Å (of which 1 S is now 3.27 Å away), and lies 0.6 Å off the site.", "At a charge of −3 it or the atoms near it can rearrange, but the best such structure that was found misses being stable by 0.63 eV where it comes nearest: it has 4 S at 2.30 Å and 2 Mo at 2.76 Å, where Mo had 6 S at 2.40 Å (of which 2 S are now 2.88 Å away), and lies 0.5 Å off the site.", "At a charge of 0 the defect can capture an electron from the conduction-band bottom, which frees 1.11 eV. The atoms then move, by 0.8 amu^½ Å in mass-weighted distance, and give 0.05 eV to phonons, so the emission peaks at 1.06 eV. They relax too little within the cell for the phonons' energy to be told from noise, but by a classical estimate the band is 0.12 eV wide at half its height at 300 K. As it came, that energy is 37 meV, for a Huang–Rhys factor of 1.4, which is only for information. The two states' parabolas cross 5.6 eV up, which is the classical barrier to capture without light. Any error in HSE06's gap passes into these energies. With so little relaxation the barrier can't be told from noise either. In our tests of an earlier version of this method in GaN, emission peaks were 0.15 to 0.9 eV too low, or 4 to 26% of its gap.", "These further numbers aren't settled. At a charge of 0 the search for a trapped hole found one that is bound by 0.20 eV, but only 24% of it lies on its leading atom. The distortion that traps the hole costs 0.06 eV, so that its light would peak at 1.22 eV.", "The chemical potentials rest on energies at 0 K in r²SCAN+rVV10, by our DFT code, of the elements, the host and any competing phases, each relaxed within its symmetry and searched for lower magnetic states in small cells. Those phases were picked from lists of known and predicted crystals by earlier calculations and learned potentials' estimates, so one may have been missed. Unmeasured cells that seem to be only the host with a little of the guest weren't counted.", "The potentials depend on a compound that is made of molecules, and is counted as a solid at 0 K. If it's a gas in a real growth, the defect's cost could differ by an eV or more."], "on HSE06": ["Our DFT code then relaxed the perfect cell and five of the defect's structures in HSE06, on the same lattice but without dispersion forces. The perfect cell's atoms moved by up to 0.02 Å, which gained 0.14 eV, and the defect's structures were given the same moves beforehand. The valence-band top and the gap of 1.35 eV are HSE06's by our DFT code for the crystal's own cell, whose atoms were relaxed likewise, but on a k-mesh and with its symmetry kept. That narrowed the gap by 0.13 eV.", "At each structure's end our DFT code searched for a lower electronic state, with the net spin free. The atoms were held in that search, so it can miss a state that is lower only once they have moved. At a charge of −3 the state that counts is that search's, with opposed moments and no net spin, and lies 0.26 eV below the state with no net spin from which the search began, which is part of its gain on relaxing.", "With r²SCAN+rVV10, VASP also relaxed the states that are stable or nearly so in a larger supercell, of 114 atoms whose images lie 13.8 Å apart, and corrected them likewise. That changed their energies by 0.00 eV at +1, +0.06 eV at 0, +0.03 eV at −1 and −0.07 eV at −2. In that cell they and the perfect crystal were last relaxed with four k-points in place of one, which by itself changed their energies by up to 0.01 eV. But at +1 the run with four can't be used, as it didn't finish, moved the far atoms too or brought one of the defect's levels into a band. So the energy there is less sure, and takes that change from the nearest charge that has its own. HSE06 wasn't run in that cell, and its energies at those charges are given the same changes. Any other charge takes the change of the nearest one that was repeated.", "As the Fermi level rises through the gap, the defect's charge goes from 0 to −1. (0/−1) lies 0.19 eV above the valence-band top and 1.16 eV below the conduction-band bottom. No positive state was found to be stable in the gap (though the crossing (+1/0) lies only 0.19 eV inside the valence band).", "Counting from the valence-band top, the study from r²SCAN+rVV10's energies, in HSE06's gap of 1.48 eV on r²SCAN's structure, has (0/−1) at 0.36 eV.", "At a charge of 0, with one unpaired electron and 58% of the atoms' spin on two Mo, it has 5 S at 2.18 to 2.39 Å, where Mo had 6 S at 2.39 Å (of which 1 S is now 3.30 Å away), and lies 0.6 Å off the site. At a charge of −1, it has 5 S at 2.20 to 2.39 Å, where Mo had 6 S at 2.39 Å (of which 1 S is now 3.26 Å away), and lies 0.6 Å off the site.", "The defect's own relaxation in HSE06 gained 0.01 eV at +1, 0.02 eV at 0, 0.01 eV at −1, 0.00 eV at −2 and 0.27 eV at −3.", "At a charge of 0 the defect can capture an electron from the conduction-band bottom, which frees 1.16 eV. The atoms then move, by 0.9 amu^½ Å in mass-weighted distance, and give 0.07 eV to phonons, so the emission peaks at 1.10 eV. They relax too little within the cell for the phonons' energy to be told from noise, but by a classical estimate the band is 0.14 eV wide at half its height at 300 K. As it came, that energy is 36 meV, for a Huang–Rhys factor of 1.9, which is only for information. The two states' parabolas cross 4.5 eV up, which is the classical barrier to capture without light. Any error in HSE06's gap passes into these energies. With so little relaxation the barrier can't be told from noise either. This hybrid's light, as it's calculated here, wasn't checked against measurement."], "on DD-RSH-CAM": ["Our DFT code then relaxed the perfect cell and five of the defect's structures in DD-RSH-CAM, on the same lattice but without dispersion forces. The perfect cell's atoms moved by up to 0.02 Å, which gained 0.14 eV, and the defect's structures were given the same moves beforehand. The valence-band top and the gap of 1.38 eV are DD-RSH-CAM's by our DFT code for the crystal's own cell, whose atoms were relaxed likewise, but on a k-mesh and with its symmetry kept. That narrowed the gap by 0.11 eV. DD-RSH-CAM's share of exact exchange falls from 100% at short range to 8% at long range, which is the inverse of the crystal's electronic permittivity, and is half way between at 0.3 Å. Where a band edge is made of d levels whose shell isn't full, DD-RSH-CAM's gap can be far too wide: by 1 to 3 eV in the monoxides from MnO to NiO (Liu et al., 2020, J. Phys.: Condens. Matter 32, 015502). In our tests it is 0.7 eV too wide in TiO₂, whose shell is empty, and in LiCoO₂, whose cobalt has no moment, it is 6.5 eV where HSE06 gives 4.2.", "At each structure's end our DFT code searched for a lower electronic state, with the net spin free. The atoms were held in that search, so it can miss a state that is lower only once they have moved. At a charge of −3 the state that counts is that search's, with opposed moments and no net spin, and lies 0.21 eV below the state with no net spin from which the search began, which is part of its gain on relaxing.", "With r²SCAN+rVV10, VASP also relaxed the states that are stable or nearly so in a larger supercell, of 114 atoms whose images lie 13.8 Å apart, and corrected them likewise. That changed their energies by 0.00 eV at +1, +0.06 eV at 0, +0.03 eV at −1 and −0.07 eV at −2. In that cell they and the perfect crystal were last relaxed with four k-points in place of one, which by itself changed their energies by up to 0.01 eV. But at +1 the run with four can't be used, as it didn't finish, moved the far atoms too or brought one of the defect's levels into a band. So the energy there is less sure, and takes that change from the nearest charge that has its own. DD-RSH-CAM wasn't run in that cell, and its energies at those charges are given the same changes. Any other charge takes the change of the nearest one that was repeated.", "As the Fermi level rises through the gap, the defect's charge goes from 0 to −1. (0/−1) lies 0.21 eV above the valence-band top and 1.16 eV below the conduction-band bottom. No positive state was found to be stable in the gap (though the crossing (+1/0) lies only 0.16 eV inside the valence band).", "Counting from the valence-band top, the study from r²SCAN+rVV10's energies, in HSE06's gap of 1.5 eV, has (0/−1) at 0.36 eV. That puts (0/−1) 1.11 eV below HSE06's conduction-band bottom.", "At a charge of 0, with one unpaired electron and 59% of the atoms' spin on two Mo, it has 5 S at 2.19 to 2.40 Å, where Mo had 6 S at 2.39 Å (of which 1 S is now 3.30 Å away), and lies 0.6 Å off the site. At a charge of −1, it has 5 S at 2.20 to 2.39 Å, where Mo had 6 S at 2.39 Å (of which 1 S is now 3.26 Å away), and lies 0.6 Å off the site.", "The defect's own relaxation in DD-RSH-CAM gained 0.01 eV at +1, 0.01 eV at 0, 0.01 eV at −1, 0.00 eV at −2 and 0.22 eV at −3.", "At a charge of 0 the defect can capture an electron from the conduction-band bottom, which frees 1.16 eV. The atoms then move, by 0.9 amu^½ Å in mass-weighted distance, and give 0.06 eV to phonons, so the emission peaks at 1.10 eV. They relax too little within the cell for the phonons' energy to be told from noise, but by a classical estimate the band is 0.13 eV wide at half its height at 300 K. As it came, that energy is 36 meV, for a Huang–Rhys factor of 1.7, which is only for information. The two states' parabolas cross 4.8 eV up, which is the classical barrier to capture without light. Any error in DD-RSH-CAM's gap passes into these energies. With so little relaxation the barrier can't be told from noise either. This hybrid's light, as it's calculated here, wasn't checked against measurement."]}, "run_times": ["HSE06 single point, with a search for lower states, in our DFT code (54 atoms): 192 s on 8 vCPUs (AMD EPYC).", "HSE06 relaxation, with a search for lower states, in our DFT code, 6 runs (54 atoms): 106 to 1,031 s each on 8 vCPUs (AMD EPYC, Intel Xeon).", "HSE06 band edges of the host in our DFT code (6 atoms): 6 s on 16 vCPUs (AMD EPYC).", "HSE06 relaxation of the host's own cell in our DFT code (6 atoms): 13 s on 8 vCPUs (AMD EPYC).", "HSE06 band edges of the host in our DFT code (6 atoms): 16 s on 8 vCPUs (Intel Xeon).", "DD-RSH-CAM single point, with a search for lower states, in our DFT code (54 atoms): 242 s on 8 vCPUs (AMD EPYC).", "DD-RSH-CAM relaxation, with a search for lower states, in our DFT code, 6 runs (54 atoms): 112 to 1,260 s each on 8 vCPUs (AMD EPYC, Intel Xeon).", "DD-RSH-CAM band edges of the host in our DFT code (6 atoms): 6 s on 16 vCPUs (AMD EPYC).", "DD-RSH-CAM relaxation of the host's own cell in our DFT code (6 atoms): 11 s on 8 vCPUs (AMD EPYC).", "DD-RSH-CAM band edges of the host in our DFT code (6 atoms): 17 s on 8 vCPUs (Intel Xeon).", "HSE06 single point, with a search for lower states, in our DFT code (54 atoms): 10 s on one H100.", "DD-RSH-CAM single point, with a search for lower states, in our DFT code (54 atoms): 12 s on one H100.", "HSE06 single point of a reference in our DFT code, 2 runs (1 to 4 atoms): 9 to 11 s each on 8 vCPUs (AMD EPYC).", "r²SCAN+rVV10 single point, with a search for lower states, in our DFT code, 3 runs (54 atoms): 58 to 65 s each on 8 vCPUs (AMD EPYC).", "r²SCAN+rVV10 single point of a reference in our DFT code, 2 runs (1 to 4 atoms): 4 to 10 s each on 8 vCPUs (AMD EPYC, Intel Xeon).", "G₀W₀ of the host in our DFT code (6 atoms): 5 s on 32 vCPUs (AMD EPYC).", "G₀W₀ of a doped supercell in our DFT code (54 atoms): 136 s on 16 vCPUs (Intel Xeon)."]}